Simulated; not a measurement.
{"material": "amorphous Al₅₀Hf₂₉Sc₂₁ oxide", "nominal_atomic_percent": {"Al": 18.9, "Hf": 10.96, "O": 62.19, "Sc": 7.94}, "how_its_cells_were_made": "The learned potential PET-MAD-S 1.6 cooled 6 melts of about 100 atoms (starting temperature 4100 to 4500 K) at 90 to 98 K/ps, with its pressure corrected to DFT's, to 45% of their starting temperature, and then to 300 K in a few ps. VASP, in r²SCAN+rVV10 without spin, then relaxed each glass's atoms and volume at 0 K. Springs kept the hot anions from pairing. So fast a quench leaves more disorder than a real glass has, and the composition may really crystallise or unmix.", "cell": "Number 2 of 6. One cell's values scatter about the glass's.", "atoms_in_the_cell": {"Al": 20, "Hf": 11, "O": 64, "Sc": 8}, "structure": {"method": "A learned potential's quench, last relaxed in r²SCAN+rVV10 by our DFT code.", "cubic_cell_side_angstrom": 10.66, "positions_angstrom": {"Al": [[6.98, 2.62, 4.56], [8.97, 8.78, 9.54], [0.05, 4.09, 0.73], [10.1, 1.45, 4.7], [0.57, 9.07, 4.81], [10.55, 6.01, 9.27], [2.16, 7.93, 2.45], [1.24, 3.52, 6.17], [10.58, 4.21, 3.44], [2.13, 6.7, 10.64], [7.77, 3.76, 1.53], [3.89, 5.4, 2.17], [9.6, 3.63, 8.23], [4.35, 2.44, 6.19], [10.47, 6.17, 6.01], [1.65, 2.61, 9.17], [4.22, 4.36, 10.04], [7.86, 10.3, 4.44], [1.88, 7.74, 7.45], [3.27, 10.55, 3.87]], "Hf": [[5.86, 0.15, 7.5], [7.02, 7.28, 1.44], [4.8, 7.54, 8.85], [7.59, 5.65, 9.46], [7.16, 8.02, 6.48], [2.06, 0.46, 6.83], [1.37, 1.54, 1.68], [5.06, 8.31, 3.72], [1.59, 9.86, 9.89], [9.74, 9.79, 2.08], [3.47, 5.88, 5.46]], "O": [[3.17, 3.35, 9.17], [3.14, 7.36, 4.07], [8.46, 9.71, 0.27], [3.33, 9.32, 2.55], [1.99, 10.1, 4.99], [4.09, 4.65, 3.75], [7.91, 4.16, 8.04], [4.77, 10.03, 4.57], [5.44, 8.86, 7.42], [10.66, 0.62, 6.19], [9.51, 9.51, 4.46], [0.05, 0.89, 3.14], [0.74, 2.63, 0.01], [5.31, 1.02, 1.52], [1.13, 3.61, 2.28], [5.49, 6.74, 5.21], [1.62, 0.95, 8.71], [6.7, 3.35, 2.89], [8.9, 1.9, 8.32], [8.1, 9.0, 8.05], [4.05, 0.74, 6.91], [8.81, 7.03, 5.93], [8.33, 1.5, 4.7], [1.27, 7.14, 8.96], [4.33, 4.25, 6.37], [7.08, 8.61, 4.42], [7.39, 10.39, 6.21], [10.38, 9.68, 8.95], [10.3, 5.74, 4.24], [7.64, 6.14, 3.12], [3.44, 6.96, 7.22], [2.19, 9.39, 7.83], [9.42, 4.02, 2.05], [10.66, 3.14, 4.9], [0.73, 7.77, 6.07], [3.92, 8.99, 9.86], [4.25, 4.01, 1.15], [7.14, 4.17, 5.35], [2.51, 2.35, 5.96], [7.31, 5.27, 0.73], [9.52, 4.43, 9.88], [6.42, 7.32, 10.13], [0.85, 5.49, 0.04], [2.54, 6.36, 1.74], [6.38, 0.55, 9.37], [5.28, 6.51, 2.35], [8.0, 0.03, 2.66], [10.17, 5.42, 7.6], [9.14, 7.04, 9.71], [5.84, 4.29, 9.31], [5.89, 8.94, 1.83], [5.27, 2.14, 4.65], [7.63, 2.4, 0.42], [2.96, 1.4, 3.03], [2.69, 0.52, 0.42], [5.97, 2.31, 7.25], [3.71, 6.1, 9.96], [1.71, 8.33, 0.63], [6.5, 6.46, 7.75], [0.31, 10.64, 0.78], [1.57, 5.21, 5.87], [0.62, 3.18, 7.8], [8.88, 7.95, 1.98], [0.62, 8.47, 3.15]], "Sc": [[7.04, 2.48, 9.11], [4.66, 2.53, 2.65], [9.27, 0.11, 7.6], [7.14, 0.48, 0.87], [4.28, 10.06, 0.89], [9.0, 7.28, 3.88], [6.17, 5.25, 3.94], [6.18, 4.5, 7.06]]}}, "density": {"method": "The volume that VASP's r²SCAN+rVV10 gave after the learned potential's quench.", "known_error": "It was 4% from the measured density (root mean square) in 45 oxide glasses and dense films.", "g_per_cm3": 5.33}, "thermal_conductivity": {"method": "Calculated by the harmonic theory of Allen and Feldman, in r²SCAN+rVV10 without spin, by our plane-wave PAW DFT code. That relaxed the cell's atoms again at its volume, to 0.003 eV/Å, and found its force constants by perturbation theory, at 500 eV and Γ. They were interpolated to 4×4×4 wavevectors, with the long-ranged forces of the Born charges. A mode's diffusivity sums its couplings to the others by the heat flux, and we gave that sum's delta function a Gaussian's standard deviation of 1.3 meV, which is four spacings of the lower half of the modes. The modes have Bose–Einstein statistics, and the structure is frozen at every temperature. Anharmonicity, the long free paths of sound waves, any electrons' heat and a film's interfaces are left out.", "known_error": "It usually reads low, and it failed its check on films. For about 55 bulk oxide glasses at room temperature, it gave a median 0.8 of the measured value, and 0.65 to 1.1 for eight in ten. About a quarter of those were measured as diffusivities, which we multiplied by our own heat capacities. For 19 oxide and nitride films the median was 0.8 too, but that range was 0.5 to 1.6, and it predicted the changes between one laboratory's films no better than assuming none. In–Zn and In–Ga–Zn oxides read 0.45 to 0.75, and no oxide of Hf or Zr could be checked. Other temperatures are nearly unchecked, and the cold values can be much lower still, as Si₃N₄'s was at 100 K.", "at_300_k_w_per_m_k": 1.02, "along_x_y_and_z_at_300_k_w_per_m_k": [0.975, 1.01, 1.08], "by_temperature_w_per_m_k": {"100 K": 0.407, "150 K": 0.628, "200 K": 0.8, "250 K": 0.927, "300 K": 1.02, "400 K": 1.14, "500 K": 1.21, "600 K": 1.25}}, "dielectric_response": {"method": "Perturbation theory in r²SCAN+rVV10 by our DFT code, on a shifted 2×2×2 mesh, with the ions' part from the harmonic modes at Γ. One soft mode can dominate that part in a cell.", "known_error": "These weren't themselves checked against measurements. In 356 oxide cells both constants were a median 2% above those of a method in VASP, whose static constant erred by about 25% against measured oxides. That one was 1.6 to 1.8 times too high for five of nine films with much La or Zr, and only 0.4 to 0.6 of the four highest measured constants, those of Nb₂O₅, SrTa₂O₆, LaLuO₃ and a bismuth borate.", "electronic_dielectric_constant": 3.52, "static_dielectric_constant": 12.2, "mean_born_charges_e": {"Al": 2.88, "Hf": 4.71, "O": -2.16, "Sc": 3.6}}, "run_times": ["r²SCAN+rVV10 relaxation, perturbation theory with a field and Allen–Feldman sums in our DFT code (103 atoms): 608 s on 16 vCPUs (AMD EPYC)."]}